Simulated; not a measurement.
{"material": "amorphous Al₅₃Zr₄₇ oxide", "nominal_atomic_percent": {"Al": 19.38, "O": 63.44, "Zr": 17.18}, "how_its_cells_were_made": "The learned potential PET-MAD-S 1.6 cooled 6 melts of about 101 atoms (starting temperature 3000 to 3900 K) at 66 to 86 K/ps, with its pressure corrected to DFT's, to 45% of their starting temperature, and then to 300 K in a few ps. VASP, in r²SCAN+rVV10 without spin, then relaxed each glass's atoms and volume at 0 K. Springs kept the hot anions from pairing. So fast a quench leaves more disorder than a real glass has, and the composition may really crystallise or unmix.", "cell": "Number 4 of 6. One cell's values scatter about the glass's.", "atoms_in_the_cell": {"Al": 20, "O": 64, "Zr": 17}, "structure": {"method": "A learned potential's quench, last relaxed in r²SCAN+rVV10 by our DFT code.", "cubic_cell_side_angstrom": 10.409, "positions_angstrom": {"Al": [[8.86, 6.1, 1.89], [4.29, 5.73, 4.18], [10.23, 0.52, 1.8], [3.21, 8.12, 10.25], [1.37, 1.21, 6.79], [6.55, 1.93, 6.05], [6.65, 4.91, 7.12], [2.86, 8.13, 3.36], [2.34, 0.71, 10.35], [6.98, 0.93, 3.49], [5.26, 9.31, 4.57], [1.48, 6.63, 5.04], [2.67, 0.7, 3.01], [7.9, 9.34, 5.6], [9.01, 1.09, 7.64], [8.12, 9.02, 2.45], [0.26, 9.67, 4.45], [9.13, 8.06, 7.75], [6.36, 4.8, 1.58], [0.03, 8.74, 0.14]], "O": [[8.16, 5.02, 6.11], [2.47, 6.09, 3.6], [8.91, 9.63, 4.16], [6.25, 1.1, 7.75], [4.51, 2.76, 9.03], [7.83, 4.92, 2.89], [9.91, 3.98, 8.1], [4.86, 8.11, 0.57], [9.37, 9.1, 9.23], [3.29, 0.65, 1.39], [9.15, 4.12, 0.4], [6.4, 9.5, 3.04], [0.0, 2.25, 1.4], [0.59, 10.35, 5.98], [3.57, 4.26, 4.98], [2.38, 4.33, 1.64], [10.38, 6.77, 7.95], [6.88, 3.13, 1.19], [5.79, 3.46, 6.79], [5.9, 0.75, 10.25], [8.41, 1.04, 2.4], [6.69, 0.26, 5.17], [8.38, 9.86, 7.24], [5.97, 8.84, 8.57], [1.45, 2.84, 6.08], [2.94, 4.6, 8.07], [1.28, 8.22, 4.31], [1.01, 4.97, 9.84], [6.91, 2.6, 4.22], [3.6, 7.75, 8.4], [10.05, 3.12, 4.0], [4.68, 1.83, 5.45], [4.44, 9.4, 6.24], [0.05, 5.29, 2.48], [8.27, 7.35, 3.04], [0.97, 0.28, 3.17], [4.32, 7.55, 4.27], [9.87, 6.88, 0.58], [5.12, 4.83, 2.89], [8.41, 2.16, 6.4], [9.7, 9.23, 1.69], [7.91, 7.07, 8.68], [2.8, 2.36, 3.44], [1.44, 7.9, 9.84], [7.39, 4.41, 8.71], [3.14, 6.2, 10.23], [3.0, 1.2, 7.42], [2.64, 6.73, 6.34], [0.5, 5.24, 5.21], [8.85, 7.73, 5.98], [2.07, 2.4, 9.93], [6.51, 8.19, 5.39], [0.77, 0.06, 0.27], [3.4, 9.92, 9.64], [5.74, 5.8, 5.41], [7.34, 6.11, 0.74], [5.6, 6.12, 7.9], [7.25, 9.12, 0.76], [2.46, 7.99, 1.67], [0.24, 1.45, 8.12], [5.42, 1.3, 2.64], [3.7, 9.77, 3.58], [5.29, 4.78, 0.09], [8.36, 1.54, 9.29]], "Zr": [[1.44, 6.16, 1.19], [4.61, 7.4, 6.64], [3.68, 3.12, 6.84], [1.51, 4.01, 3.58], [6.45, 2.81, 9.59], [4.59, 10.39, 8.0], [4.84, 2.89, 3.77], [1.94, 6.41, 8.35], [8.77, 3.12, 2.32], [7.64, 6.49, 4.8], [0.1, 2.81, 9.77], [6.07, 6.92, 9.74], [3.32, 4.13, 10.1], [5.19, 10.06, 1.33], [7.46, 9.98, 9.4], [9.85, 3.69, 6.06], [9.15, 5.52, 9.3]]}}, "density": {"method": "The volume that VASP's r²SCAN+rVV10 gave after the learned potential's quench.", "known_error": "It was 4% from the measured density (root mean square) in 45 oxide glasses and dense films.", "g_per_cm3": 4.59}, "thermal_conductivity": {"method": "Calculated by the harmonic theory of Allen and Feldman, in r²SCAN+rVV10 without spin, by our plane-wave PAW DFT code. That relaxed the cell's atoms again at its volume, to 0.003 eV/Å, and found its force constants by perturbation theory, at 500 eV and Γ. They were interpolated to 4×4×4 wavevectors, with the long-ranged forces of the Born charges. A mode's diffusivity sums its couplings to the others by the heat flux, and we gave that sum's delta function a Gaussian's standard deviation of 1.3 meV, which is four spacings of the lower half of the modes. The modes have Bose–Einstein statistics, and the structure is frozen at every temperature. Anharmonicity, the long free paths of sound waves, any electrons' heat and a film's interfaces are left out.", "known_error": "It usually reads low, and it failed its check on films. For about 55 bulk oxide glasses at room temperature, it gave a median 0.8 of the measured value, and 0.65 to 1.1 for eight in ten. About a quarter of those were measured as diffusivities, which we multiplied by our own heat capacities. For 19 oxide and nitride films the median was 0.8 too, but that range was 0.5 to 1.6, and it predicted the changes between one laboratory's films no better than assuming none. In–Zn and In–Ga–Zn oxides read 0.45 to 0.75, and no oxide of Hf or Zr could be checked. Other temperatures are nearly unchecked, and the cold values can be much lower still, as Si₃N₄'s was at 100 K.", "at_300_k_w_per_m_k": 1.19, "along_x_y_and_z_at_300_k_w_per_m_k": [1.2, 1.18, 1.19], "by_temperature_w_per_m_k": {"100 K": 0.498, "150 K": 0.751, "200 K": 0.944, "250 K": 1.09, "300 K": 1.19, "400 K": 1.32, "500 K": 1.39, "600 K": 1.43}}, "dielectric_response": {"method": "Perturbation theory in r²SCAN+rVV10 by our DFT code, on a shifted 2×2×2 mesh, with the ions' part from the harmonic modes at Γ. One soft mode can dominate that part in a cell.", "known_error": "These weren't themselves checked against measurements. In 356 oxide cells both constants were a median 2% above those of a method in VASP, whose static constant erred by about 25% against measured oxides. That one was 1.6 to 1.8 times too high for five of nine films with much La or Zr, and only 0.4 to 0.6 of the four highest measured constants, those of Nb₂O₅, SrTa₂O₆, LaLuO₃ and a bismuth borate.", "electronic_dielectric_constant": 3.9, "static_dielectric_constant": 20.6, "mean_born_charges_e": {"Al": 2.97, "O": -2.23, "Zr": 4.9}}, "run_times": ["r²SCAN+rVV10 relaxation, perturbation theory with a field and Allen–Feldman sums in our DFT code (101 atoms): 424 s on 16 vCPUs (AMD EPYC)."]}